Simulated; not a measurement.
{"formula": "Fr3Mn2Cl7", "space_group": "I4/mmm", "property": "relaxed structure and formation energy", "method": {"name": "r²SCAN+U+rVV10 (U = 1.7 eV on Mn)", "program": "dft", "known_error": "On oxides and halides with a U in our tests, it missed measured formation enthalpies by 0.03 eV per atom and volumes by 2% on average."}, "notes": ["DFT took every step of the relaxation. No distortion of lower symmetry was looked for, except any that an order of spins or orbitals brings, so the crystal may be unstable against one.", "The values with spin–orbit coupling rest on a further run, with no atom moved and the spins started along c. All the others leave it out.", "The hull is built from a list of measured and predicted phases of these elements, in the same method. Most of those were relaxed by a learned potential and then loosely by DFT, which in a few left the potential's cell as it was.", "The energies of the metals with a U, and of O₂, F₂ and Cl₂, each have a shift that is fitted to measured formation enthalpies.", "A label such as Fr1 counts that element's sites, in the structure's order.", "The formation energy is relative to bcc Fr (a calculated form, as the solid has never been made), Mn's fitted energy and Cl₂'s fitted energy.", "Our list of phases has no other structure of this formula, so none was compared.", "Nearly all the compounds of Fr from which the hull is built are copies of like elements' compounds, so a missing competing phase is likelier than usual.", "Francium has no stable isotope, so this crystal is radioactive.", "Its gap is called direct or indirect in the zone of the magnetic cell, which is twice as large as the crystal's primitive cell and folds its bands.", "In our tests on five chlorides and bromides, the gap in r²SCAN with a U was up to 1.5 eV too narrow.", "r²SCAN+U+rVV10 can choose the wrong magnetic order, or give one to a crystal that really has none."], "values": {"formation_energy_eV_per_atom": -1.993, "energy_above_hull_meV_per_atom": 6, "band_gap_eV": 4.56, "gap_is_direct": false, "least_direct_gap_eV": 4.69, "density_g_per_cm3": 4.72, "volume_Å3_per_atom": 30.11, "magnetic_order": "antiferromagnetic", "kind_of_order_is_decided_in_this_method": true, "net_moment_μB_per_formula_unit": 0.0, "formation_energy_with_spin_orbit_eV_per_atom": -1.993, "band_gap_with_spin_orbit_eV": 4.55, "dimensions_of_bonding": 3, "is_polar": false, "nearest_neighbours_Å": {"Mn–Cl": 2.51, "Fr–Cl": 3.55}, "neighbours": {"Fr1": "12 Cl (8 at 3.62 and 4 at 3.64 Å) [FrCl₁₂ cuboctahedron]", "Fr2": "9 Cl (1 at 3.55, 4 at 3.57 and 4 at 3.64 Å)", "Mn": "6 Cl (1 at 2.51, 4 at 2.57 and 1 at 2.58 Å) [MnCl₆ octahedron]", "Cl1": "2 Mn at 2.58 Å (180° apart) and 4 Fr at 3.64 Å", "Cl2": "1 Mn at 2.51 Å and 5 Fr (1 at 3.55 and 4 at 3.64 Å)", "Cl3": "2 Mn at 2.57 Å (178° apart) and 4 Fr (2 at 3.57 and 2 at 3.62 Å)"}, "lowest_mixture_of_other_formulas": [{"formula": "FrMnCl3", "space_group": "R-3m", "share_of_atoms": 0.833, "formation_energy_eV_per_atom": -1.957, "structure_is_by_analogy": true}, {"formula": "FrCl", "space_group": "Pm-3m", "share_of_atoms": 0.167, "formation_energy_eV_per_atom": -2.21, "structure_is_by_analogy": true}], "energy_above_that_mixture_meV_per_atom": 6}, "structure": {"cell": {"a": 5.141, "c": 27.34}, "sites": [["Fr", "2a", 0, 0, 0], ["Fr", "4e", 0, 0, 0.1839], ["Mn", "4e", 0, 0, 0.4055], ["Cl", "2b", 0, 0, 0.5], ["Cl", "4e", 0, 0, 0.3138], ["Cl", "8g", 0, 0.5, 0.0931]], "relaxed_in": "r²SCAN+U+rVV10 (U = 1.7 eV on Mn)", "before_relaxation": {"source": "a guess, made by putting other elements into another crystal's structure, with its cell estimated from like compounds, by learned potentials and a fit to DFT's volumes", "space_group": "I4/mmm", "cell": {"a": 5.228, "c": 27.325}, "sites": [["Fr", "2a", 0, 0, 0], ["Fr", "4e", 0, 0, 0.1819], ["Mn", "4e", 0, 0, 0.4057], ["Cl", "2b", 0, 0, 0.5], ["Cl", "4e", 0, 0, 0.313], ["Cl", "8g", 0, 0.5, 0.0923]]}}, "notes_on_the_results": {"notes": ["Through its 6 Cl, Mn shares corners with 5 Mn (Mn–Cl–Mn 178 to 180°). That count leaves out Fr.", "The relaxed crystal is itself among the listed phases, one built by analogy with a form of Rb₃Mn₂Cl₇.", "Occupations of the d shells' natural orbitals, out of 1 for each spin, with U = 1.7 eV on Mn: Mn, majority 1.00 × 3, 0.99 × 2 and minority 0.09 × 2, 0.03 × 2, 0.02."]}, "run_times": {"relaxation_and_ground_state": ["r²SCAN+U+rVV10 single point, 8 runs (spin-polarised): from 50 s (12 atoms, 25 k-points, light settings) to 2.7 min (12 atoms, 100 k-points) on 4 vCPUs (Intel Xeon), summing to 13 min.", "r²SCAN+U+rVV10 single point, 5 runs (24 atoms, spin-polarised): from 19 s (16 k-points, light settings) to 87 s (75 k-points) on 16 vCPUs (Intel Xeon), summing to 3.2 min.", "r²SCAN+U+rVV10 relaxation (12 atoms, 25 k-points, spin-polarised, 6 steps): 60 s on 16 vCPUs (Intel Xeon).", "r²SCAN+U+rVV10 single point with band energies, 3 runs (24 atoms, spin-polarised): from 66 s (75 k-points, bands at 34 k-points) to 84 s (75 k-points, bands at 18 k-points) on 16 vCPUs, summing to 3.6 min.", "r²SCAN+U+rVV10+SOC single point with band energies (24 atoms, 15 k-points, bands at 12 k-points): 9.2 min on 16 vCPUs (Intel Xeon).", "Together these used 5.4 vCPU-hours."]}}